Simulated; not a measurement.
{"formula": "Y3Fe5O12", "space_group": "Ia-3d", "property": "the electronic and static permittivities, Born charges and optical vibrations at Γ", "method": {"name": "the dielectric response, starting from the crystal as relaxed in r²SCAN0", "program": "our DFT code", "run_in": "r²SCAN, with HSE06's ε∞", "as_run": ["A magnet's response isn't set up here in r²SCAN0, so the crystal was relaxed again in r²SCAN. Its cell is then 0.7% larger, and its gap on the k-mesh is 1.52 eV."], "in_general": "Perturbation theory gives the electronic permittivity and, except in most magnets, the Born charges. Where it can't take the ground state's functional, another stands in. Harmonic vibrations give the ions' part. Against measurements, r²SCAN's electronic permittivity was typically 5% off (HSE06's 2%), at worst 31% high or 66% low, and the top frequency 3%. Across 120 crystals, r²SCAN's static permittivity was typically 4% off below 20, and 21% above. Our DFT code gives the electrons' response and force constants. A repeat uses VASP. Our own scripts take slopes where runs give only forces or Berry phases, impose symmetry and sum rules, find the modes, and apply Gonze and Lee's formulas.", "caveats": ["Our DFT code calculated the vibrations at Γ and the Born charges in r²SCAN, from the forces and the Berry phases with atoms moved, for the relaxed crystal, in its magnetic order. Perturbation theory here doesn't take that functional with spin, so the electronic permittivity is HSE06's, on the same structure. In our tests HSE06's electronic permittivity was 5% below the measured one in MnO, and 7 to 25% below PBEsol+U's in four oxides."]}, "notes": ["A magnet's response isn't set up here in r²SCAN0, so the crystal was relaxed again in r²SCAN. Its cell is then 0.7% larger, and its gap on the k-mesh is 1.52 eV.", "Our DFT code calculated the vibrations at Γ and the Born charges in r²SCAN, from the forces and the Berry phases with atoms moved, for the relaxed crystal, in its magnetic order. Perturbation theory here doesn't take that functional with spin, so the electronic permittivity is HSE06's, on the same structure. In our tests HSE06's electronic permittivity was 5% below the measured one in MnO, and 7 to 25% below PBEsol+U's in four oxides."], "structure": {"cell": {"a": 12.326}, "sites": [["Y", "24c", 0.125, 0, 0.25], ["Fe", "16a", 0, 0, 0], ["Fe", "24d", 0.375, 0, 0.25], ["O", "96h", 0.0271, 0.0565, 0.6506]], "relaxed_in": "r²SCAN0", "starting_structure": "a measured one from the Crystallography Open Database"}, "values": {"electronic_permittivity": "4.6 (in HSE06, on the structure from r²SCAN)", "static_permittivity": 17.5, "refractive_index": "2.144 (in HSE06, on the structure from r²SCAN)", "birefringence": "0 (in HSE06, on the structure from r²SCAN)", "lowest_optical_vibration_at_Γ_in_cm⁻¹": "96 (in r²SCAN)", "highest_vibration_at_Γ_without_the_longitudinal_shift_in_cm⁻¹": "713 (in r²SCAN)", "highest_vibration_at_Γ_with_the_longitudinal_shift_in_cm⁻¹": 720}, "notes_on_the_results": {"notes": ["Electronic permittivity ε∞, with the ions held: 4.60. Well below the gap and above the vibrations, the mean gives a refractive index of 2.144.", "Born charges in e, as means over directions: Y +3.90, Fe1 +4.39, Fe2 +2.77 (principal values +2.40, +2.40 and +3.51), O −2.40 (principal values −3.25, −2.06 and −1.90).", "Static permittivity, with the ions free and the cell held: 17.5. Of the 12.9 that the ions add to the mean, 3.03 comes from the vibration at 298 cm⁻¹ (kinetic energy 61% O, 24% Fe and 16% Y), 2.20 from that at 313 cm⁻¹ (79% O and 20% Fe) and 1.26 from that at 138 cm⁻¹ (79% Y and 15% Fe). The lowest vibration that adds 0.1 or more is at 96 cm⁻¹ (64% Y, 23% Fe and 12% O), and adds 0.15. The polar vibrations' mean frequency, weighted by what each adds and taken over inverse squares, is 219 cm⁻¹.", "Optical vibrations at Γ, without the longitudinal shift, run from 96 to 713 cm⁻¹, and number 237. The lowest one's kinetic energy is 64% Y, 23% Fe and 12% O, and the highest one's 86% O and 14% Fe. With the field that a long polar wave brings, the highest frequency in any direction is 720 cm⁻¹, and that vibration's kinetic energy is 77% O and 20% Fe.", "For comparison, the crystal was relaxed again and calculated wholly in PBEsol, with a U of 3.5 eV on Fe. Its volume there is 0.5% smaller. That gives a mean electronic permittivity of 5.88 and a static one of 18.2, with the lowest vibration at 95 cm⁻¹."]}, "run_times": {"this_calculation": ["Our DFT code, r²SCAN single point, 2 runs (80 atoms, spin-polarised): 42 s (3×3×3 k-mesh) and 2.6 min (4×4×4 k-mesh) on 16 vCPUs.", "Our DFT code, r²SCAN relaxation (80 atoms, 3×3×3 k-mesh, spin-polarised, 5 steps): 4.5 min on 16 vCPUs (Intel Xeon).", "Our DFT code, r²SCAN single point with band energies, 3 runs (80 atoms, 4×4×4 k-mesh, spin-polarised): from 1.8 min (bands at 8 k-points) to 2.8 min (bands at 2 k-points) on 16 vCPUs, summing to 6.7 min.", "Our DFT code, r²SCAN finite-difference Γ-point phonons with their ground state (80 atoms, 3×3×3 k-mesh, spin-polarised): 28 min on 16 vCPUs (AMD EPYC).", "Our DFT code, r²SCAN single point with Berry-phase polarisation, 12 runs (80 atoms, 3×3×3 k-mesh, spin-polarised): 11 to 32 min each on 16 vCPUs, summing to 4.0 h.", "Our DFT code, HSE06 single point (80 atoms, 2×2×2 k-mesh, spin-polarised): 36 min on 16 vCPUs (Intel Xeon).", "Our DFT code, HSE06 DFPT permittivity and Born charges with their ground state (80 atoms, 2×2×2 k-mesh, spin-polarised): 1.7 h on 32 vCPUs (AMD EPYC).", "Our DFT code, PBEsol+U single point, 2 runs (80 atoms, spin-polarised): 35 s (3×3×3 k-mesh) and 53 s (4×4×4 k-mesh) on 16 vCPUs (AMD EPYC).", "Our DFT code, PBEsol+U relaxation (80 atoms, 3×3×3 k-mesh, spin-polarised, 5 steps): 2.7 min on 16 vCPUs (AMD EPYC).", "Our DFT code, PBEsol+U single point with band energies, 3 runs (80 atoms, 4×4×4 k-mesh, spin-polarised): from 62 s (bands at 2 k-points) to 2.7 min (bands at 8 k-points) on 16 vCPUs, summing to 5.8 min.", "Our DFT code, PBEsol+U DFPT Γ-point phonons, permittivity and Born charges with their ground state (80 atoms, 3×3×3 k-mesh, 4×4×4 k-mesh for the field's response in a reduced basis, spin-polarised): 61 min on 32 vCPUs (AMD EPYC).", "Together these used 175 vCPU-hours."]}}